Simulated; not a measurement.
{"formula": "Tl3Bi2SbTe6", "space_group": "C2/m", "property": "refractive index and optical absorption", "method": {"name": "r²SCAN+rVV10 by independent particles, moved to HSE06's gap, without excitons, local fields, phonons or spin–orbit coupling", "program": "dft", "known_error": "In our test on PbTe, whose gap spin–orbit coupling nearly closes, this method falsely made it a solar cell of 28% efficiency."}, "notes": ["The onsets share the error of HSE06's gap. In our tests on 56 compounds of Tl, Pb or Bi, HSE06 without spin–orbit coupling missed the measured gap by 0.5 eV on average, and was usually too wide.", "The remaining notes are on the crystal's structure and ground state.", "The ground state's two gaps alone don't show whether spin–orbit coupling has inverted the bands.", "Without spin–orbit coupling, the gap in r²SCAN+rVV10 of a compound of Pb, Bi or Po can be far wider than the real one, as it is in PbTe and Bi₂Te₃.", "With spin–orbit coupling a gap in r²SCAN+rVV10 is usually too narrow, unless the bands are inverted, so it needn't be nearer the real one than the gap without."], "caution": "Some of these results are doubtful; see the notes after them.", "structure": {"cell": {"a": 7.783, "b": 13.482, "c": 8.245, "beta": 108.33}, "sites": [["Tl", "2a", 0, 0, 0], ["Tl", "4g", 0, 0.33, 0], ["Bi", "4h", 0, 0.1662, 0.5], ["Sb", "2d", 0, 0.5, 0.5], ["Te", "4i", 0.2478, 0, 0.7259], ["Te", "8j", 0.238, 0.3362, 0.7233]], "relaxed_in": "r²SCAN+rVV10", "starting_structure": "a calculated one from the Alexandria database"}, "values": {"refractive_index_at_long_wavelengths": 5.02, "electronic_permittivity": 25.2, "refractive_index_at_589_nm": 7.21, "refractive_index_at_589_nm_by_polarisation": {"at 37° from c": 7.18, "along b": 7.14, "at 19° from a": 7.33}, "birefringence_at_long_wavelengths": 0.032, "birefringence_at_589_nm": 0.192, "abbe_number": null, "onset_of_direct_absorption_at_1_per_μm_eV": 0.96, "onset_above_band_gap_eV": 0.44, "onset_of_direct_absorption_at_10_per_μm_eV": 1.36, "direct_absorption_at_589_nm_per_μm": 95, "efficiency_of_an_ideal_solar_cell_0.5_μm_thick_by_direct_absorption_percent": 12.2}, "ground_state": {"method": "r²SCAN+rVV10", "program": "dft", "energy_above_hull_meV_per_atom": 1, "magnetic_order": "none"}, "notes_on_the_results": {"notes": ["Spin–orbit coupling takes much of HSE06's gap, so this spectrum, which lacks it, may be far from the real one.", "Every transition is moved up by 0.12 eV, which makes the least direct gap 0.51 eV, as in HSE06. That is also its band gap.", "The transition across r²SCAN+rVV10's least direct gap, at Γ, is weak: its Kane energy 2|p|²/m is 0.85 eV, as a mean over polarisations. The first transition at that point whose mean Kane energy is 1 eV or more lies 0.62 eV higher.", "Direct absorption that is under 1 per μm, but can still matter in a thick piece, begins at the least direct gap of 0.51 eV.", "The polarisations' onsets lie close together: their spread, from where one reaches 1 per μm to where all do, is 0.03 eV.", "Up to 8 eV, the mean ε₂, smoothed by 0.1 eV, has peaks of 66 at 2.2 eV, 3.0 at 5.8 eV and 4.9 at 7.2 eV.", "Light of 589 nm lies above the direct gap, so the index there is the real part of a complex one, which we haven't tested and which can change fast with the wavelength. The mean index doesn't rise from 656 nm to 486, where it is 7.42 and 3.77, so it has no Abbe number.", "Sunlight (AM1.5G) offers 66.4 mA/cm² above the band gap of 0.51 eV, of which a film 500 nm thick on a mirror, with no reflection at its front, absorbs 53.3. With only the radiative loss of a perfect absorber with that gap, a film's efficiency would be 12.2%.", "If p, d or f levels of Tl, Bi, Sb and Te form a band edge, spin–orbit coupling mixes them, which can brighten a weak or forbidden transition, though not one that parity forbids.", "Spin–orbit coupling, which is left out, narrows the least direct gap by 0.27 eV, and may move the onsets by as much. A solar cell's efficiency could be far from this one.", "Spin–orbit coupling may invert these bands, which would make this spectrum's edge false."]}, "run_times": {"this_property": ["HSE06 single point with band energies (12 atoms, 36 k-points, bands at 4 k-points): 46 s on 32 vCPUs (Intel Xeon).", "r²SCAN+rVV10 single point with independent-particle optics (12 atoms, 100 k-points, 161 bands, k·p interpolation between the k-points): 25 s on 16 vCPUs (AMD EPYC).", "r²SCAN+rVV10 single point with independent-particle optics (12 atoms, 100 k-points, 1 k-point for the optics, 17 empty bands): 20 s on 16 vCPUs (AMD EPYC).", "Together these used 37 vCPU-minutes."]}}